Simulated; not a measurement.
{"material": "amorphous Si₈₃Ca₁₇ oxynitride with 5% N", "family": "silicate glasses and oxynitrides", "design": {"base": "Si", "second": "Ca", "second_percent": 17, "third": null, "third_percent": 0, "fourth": null, "fourth_percent": 0, "nitrogen": 5}, "nominal_atomic_percent": {"Ca": 6.1, "N": 3.2, "O": 60.89, "Si": 29.8}, "method": "One cell of this glass, which learned potentials quenched from the melt and DFT then relaxed. One cell's values scatter about the glass's. Springs kept the hot anions from pairing. So fast a quench leaves more disorder than a real glass has, and the composition may really crystallise or unmix. VASP then calculated the cells in r²SCAN+rVV10 at one k-point, without spin. A cell counts as relaxed if no force is over 0.15 eV/Å. A learned potential proposes how the ions follow a strain or a field, and directions in which it slides are pinned. That can leave one cell's modulus a fifth too high. The moduli are Voigt's averages, an upper bound. Neighbours are counted within 1.32 times the cation's usual distance to its three nearest anions, and their means are over the cations. The mean bond length averages each kind of bond's median. The formation energy is from the elements' crystals and molecules, whose runs had their own cutoff and k-meshes, with no correction. The electrons' responses are plain r²SCAN's. The spectrum is of independent electrons on a finer mesh, with the empty bands raised by HSE06's shift. Tauc's line is fitted where α is 30,000 to 200,000 per cm, and no gap is given where it ends well below the cells' lowest transitions. The index is at 633 nm, from ε∞ in a finite field, with that spectrum's dispersion.", "check_against_measurements": {"summary": "Against measurements on dense films and bulk glasses of oxides and oxynitrides, this method's mean error, and its root-mean-square error in a change, were: density 1% low and 5% (45 cases); Young's modulus 18% low and 21% (29 cases); index 1% high and 3% (34 cases); dielectric constant κ 3% low and 37% (76 cases); Tauc gap 13% low and 23% (31 cases, and 1 with no value). Over amorphous materials of all sorts, they were 1% high and 2% for 50 bond lengths, and 1% high and 13% for 53 coordination numbers. No formation energy or thermal conductivity was compared.", "properties": {"density": {"bar": "met", "least_change_taken_as_resolved": "12%"}, "Young's modulus": {"bar": "missed, with an error in a change of 21% (23% among films), against a bar of 11% and 64% for predicting no change", "least_change_taken_as_resolved": "26%"}, "refractive index": {"bar": "missed, with an error in a change of 4.1% among films, against a bar of 3.5% and 19% for predicting no change", "least_change_taken_as_resolved": "7%"}, "dielectric constant κ": {"bar": "missed, with an error in a change of 37% (45% among films), against a bar of 15% and 90% for predicting no change", "least_change_taken_as_resolved": "45%"}, "Tauc gap": {"bar": "missed, with an error in a change of 23%, against a bar of 9% and 39% for predicting no change", "least_change_taken_as_resolved": "26%"}, "mean bond length": {"bar": "missed, with an error in a change of 2.7% among films, against a bar of 2% and 22% for predicting no change", "least_change_taken_as_resolved": "4%"}, "mean coordination number": {"bar": "missed, with an error in a change of 13% (15% among films), against a bar of 10% and 69% for predicting no change", "least_change_taken_as_resolved": "17%"}}}, "atoms_in_the_cell": {"Ca": 6, "N": 4, "O": 60, "Si": 30}, "density_g_per_cm3": 2.662, "youngs_modulus_gpa": 91.296, "mean_coordination": 4.25, "mean_bond_length_angstrom": 1.792, "formation_energy_ev_per_atom": -2.9, "bulk_modulus_gpa": 62.986, "shear_modulus_gpa": 36.274, "failures": [], "structure_from_the_learned_potential": {"cubic_cell_side_angstrom": 10.987, "positions_angstrom": {"Ca": [[5.866, 2.046, 4.024], [3.523, 6.237, 6.715], [3.517, 5.079, 1.231], [2.455, 2.949, 5.941], [0.581, 8.114, 7.047], [7.747, 9.451, 3.09]], "N": [[10.249, 0.766, 4.8], [5.479, 4.442, 0.059], [7.078, 10.431, 0.814], [8.592, 3.031, 4.382]], "O": [[3.143, 9.029, 9.412], [2.051, 3.354, 1.971], [6.159, 9.179, 6.324], [4.045, 3.945, 7.048], [1.832, 6.832, 8.344], [6.176, 7.679, 4.193], [5.475, 2.271, 8.461], [8.951, 8.16, 10.498], [7.557, 8.519, 8.348], [5.339, 8.503, 10.575], [2.363, 8.293, 5.869], [8.026, 7.453, 5.907], [6.239, 10.829, 4.177], [1.768, 4.752, 9.996], [10.722, 0.29, 7.595], [4.673, 6.492, 9.188], [7.156, 6.387, 10.052], [9.235, 6.624, 8.398], [10.456, 2.902, 2.624], [4.411, 10.292, 1.224], [2.877, 6.955, 10.851], [7.309, 0.481, 9.17], [3.906, 10.439, 5.452], [8.782, 9.981, 6.469], [4.929, 2.029, 1.261], [9.897, 9.379, 3.649], [2.219, 0.12, 8.188], [4.38, 6.25, 2.732], [10.904, 3.59, 5.362], [5.638, 6.169, 6.279], [1.076, 2.439, 8.611], [0.268, 6.933, 10.473], [2.744, 0.939, 2.093], [0.377, 5.171, 1.604], [10.726, 5.95, 4.01], [0.65, 0.441, 10.253], [10.771, 5.906, 6.575], [6.317, 4.632, 8.41], [1.994, 5.117, 5.366], [6.741, 3.499, 2.397], [6.051, 0.663, 6.604], [1.249, 2.036, 4.091], [8.858, 5.049, 2.328], [8.709, 1.751, 6.753], [6.509, 3.209, 6.165], [7.291, 5.338, 4.35], [7.281, 2.189, 0.149], [0.154, 3.049, 0.058], [3.726, 8.652, 3.594], [5.897, 8.386, 2.005], [3.344, 0.722, 10.433], [9.3, 0.541, 0.034], [10.435, 4.398, 8.818], [0.005, 9.351, 0.484], [0.025, 0.286, 2.112], [3.733, 2.586, 4.007], [4.882, 10.681, 8.62], [9.966, 7.328, 1.788], [8.66, 4.394, 6.9], [1.499, 10.122, 4.153]], "Si": [[4.933, 7.657, 3.126], [5.882, 5.418, 9.745], [0.425, 5.149, 5.25], [5.543, 10.471, 5.576], [3.892, 0.787, 0.975], [3.406, 10.628, 9.206], [7.66, 8.795, 6.762], [10.446, 2.425, 4.223], [1.655, 6.4, 9.854], [0.474, 3.555, 1.561], [2.495, 2.183, 3.09], [4.045, 7.784, 9.986], [7.685, 0.614, 10.802], [8.148, 3.119, 6.039], [6.141, 3.118, 0.831], [0.832, 0.812, 8.699], [5.752, 9.48, 0.827], [7.899, 4.237, 3.342], [10.211, 5.91, 2.484], [6.734, 6.579, 5.256], [8.151, 7.4, 9.336], [9.724, 5.283, 7.674], [2.833, 9.357, 4.754], [9.59, 0.437, 6.358], [0.619, 3.649, 9.611], [10.953, 10.546, 3.654], [10.706, 10.941, 0.538], [6.014, 0.783, 8.237], [5.527, 3.586, 7.477], [10.31, 7.93, 0.329]]}}, "structure_relaxed_by_dft": {"cubic_cell_side_angstrom": 10.94, "positions_angstrom": {"Ca": [[5.854, 2.034, 4.013], [3.501, 6.221, 6.665], [3.49, 5.046, 1.253], [2.431, 2.924, 5.945], [0.574, 8.105, 7.029], [7.712, 9.36, 3.07]], "N": [[10.178, 0.753, 4.774], [5.433, 4.429, 0.065], [7.066, 10.378, 0.805], [8.547, 3.011, 4.362]], "O": [[3.108, 9.004, 9.364], [2.051, 3.321, 1.971], [6.104, 9.128, 6.298], [4.003, 3.941, 7.043], [1.837, 6.81, 8.309], [6.176, 7.652, 4.166], [5.45, 2.264, 8.425], [8.916, 8.162, 10.459], [7.487, 8.495, 8.328], [5.322, 8.477, 10.49], [2.353, 8.253, 5.851], [7.996, 7.415, 5.896], [6.217, 10.763, 4.137], [1.774, 4.722, 9.958], [10.679, 0.274, 7.554], [4.646, 6.46, 9.13], [7.121, 6.369, 10.044], [9.185, 6.625, 8.371], [10.407, 2.89, 2.619], [4.393, 10.232, 1.21], [2.87, 6.932, 10.819], [7.302, 0.482, 9.118], [3.878, 10.409, 5.428], [8.728, 9.939, 6.455], [4.901, 2.02, 1.269], [9.849, 9.315, 3.635], [2.236, 0.151, 8.111], [4.362, 6.191, 2.768], [10.847, 3.57, 5.364], [5.613, 6.129, 6.254], [1.07, 2.444, 8.545], [0.259, 6.89, 10.429], [2.721, 0.909, 2.091], [0.394, 5.15, 1.594], [10.669, 5.922, 3.999], [0.678, 0.433, 10.189], [10.737, 5.896, 6.563], [6.31, 4.618, 8.381], [1.991, 5.087, 5.34], [6.701, 3.488, 2.384], [6.043, 0.665, 6.554], [1.237, 2.017, 4.093], [8.82, 5.026, 2.297], [8.671, 1.76, 6.744], [6.465, 3.207, 6.136], [7.269, 5.316, 4.329], [7.254, 2.184, 0.145], [0.152, 3.017, 0.056], [3.718, 8.617, 3.577], [5.864, 8.313, 1.964], [3.343, 0.74, 10.377], [9.285, 0.551, 0.012], [10.372, 4.391, 8.798], [0.048, 9.312, 0.471], [0.029, 0.288, 2.105], [3.722, 2.55, 4.017], [4.88, 10.627, 8.569], [9.922, 7.308, 1.786], [8.609, 4.406, 6.863], [1.486, 10.08, 4.138]], "Si": [[4.918, 7.615, 3.112], [5.852, 5.4, 9.711], [0.42, 5.127, 5.238], [5.512, 10.424, 5.538], [3.873, 0.776, 0.974], [3.4, 10.597, 9.15], [7.608, 8.759, 6.742], [10.397, 2.408, 4.216], [1.653, 6.369, 9.816], [0.475, 3.53, 1.556], [2.485, 2.151, 3.094], [4.02, 7.757, 9.922], [7.67, 0.615, 10.747], [8.106, 3.119, 6.017], [6.108, 3.108, 0.824], [0.841, 0.815, 8.637], [5.737, 9.431, 0.803], [7.868, 4.215, 3.319], [10.172, 5.885, 2.467], [6.713, 6.545, 5.237], [8.1, 7.388, 9.316], [9.673, 5.282, 7.65], [2.815, 9.317, 4.735], [9.533, 0.438, 6.334], [0.61, 3.635, 9.569], [10.896, 10.495, 3.639], [10.684, 10.901, 0.526], [6.005, 0.783, 8.19], [5.495, 3.588, 7.45], [10.274, 7.906, 0.329]]}}, "run_times": ["melt and quench on the learned potential PET-MAD-S 1.6 (with VASP's single points, to correct its pressure), 6 runs (98 to 103 atoms): 3,470 to 3,994 s each on 4 vCPUs (Intel Xeon).", "r²SCAN+rVV10 relaxation in VASP, 6 runs (98 to 103 atoms): 369 to 1,086 s each on 16 vCPUs (AMD EPYC, Intel Xeon).", "r²SCAN response to a field in VASP, 4 runs (98 to 103 atoms): 937 to 1,931 s each on 16 vCPUs (AMD EPYC, Intel Xeon).", "r²SCAN+rVV10 force constants in VASP, 4 runs (98 to 103 atoms): 403 to 734 s each on 16 vCPUs (AMD EPYC, Intel Xeon).", "r²SCAN+rVV10 elastic constants in VASP, 6 runs (98 to 103 atoms): 908 to 1,340 s each on 16 vCPUs (AMD EPYC, Intel Xeon).", "HSE06 levels in VASP, 4 runs (98 to 103 atoms): 161 to 238 s each on 16 vCPUs (AMD EPYC, Intel Xeon).", "r²SCAN optical spectrum in VASP, 4 runs (98 to 103 atoms): 425 to 899 s each on 16 vCPUs (AMD EPYC, Intel Xeon).", "r²SCAN response to a field in VASP (again, by damped steps, as the Born charges had missed their sum rule), 2 runs (98 to 100 atoms): 1,689 to 3,032 s each on 16 vCPUs (AMD EPYC)."]}